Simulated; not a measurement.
{"formula": "NaGaSn2Cl6", "space_group": "R3", "property": "band gap", "method": {"name": "HSE06, without phonons or spin–orbit coupling, but for the values that name the coupling", "program": "dft"}, "notes": ["HSE06's band edges were sought on its k-mesh, at points where the ground state's bands lie at or near their edges, and where its own levels pointed to a narrower gap. So a place that symmetry doesn't fix is usually taken from those bands, and is only rough.", "The change that spin–orbit coupling makes to the gap is from HSE06 made self-consistent with it.", "If this is a halide perovskite, its gap with the coupling is far too narrow: in our tests by 0.5 eV with germanium, and in static cubic cells by 1.1 to 2.1 with tin and 1.5 with lead.", "Coordinates of k are in the reciprocal axes of the conventional cell."], "caution": "The crystal's structure or ground state is in some doubt; see the notes after the results.", "values": {"band_gap_eV": 4.02, "gap_type": "indirect", "valence_top_at": "Γ", "conduction_bottom_at": "near k = (0.18, 0.44, 0.74)", "least_direct_gap_eV": 4.19, "least_direct_gap_at": "zone-boundary point k = (0, 0.5, 1)", "band_gap_with_spin_orbit_eV": 3.94, "least_direct_gap_with_spin_orbit_eV": 4.15}, "structure": {"cell": {"a": 7.69, "c": 16.56}, "sites": [["Na", "3a", 0, 0, 0], ["Ga", "3a", 0, 0, 0.4807], ["Sn", "3a", 0, 0, 0.2224], ["Sn", "3a", 0, 0, 0.7089], ["Cl", "9b", 0.0375, 0.2849, 0.609], ["Cl", "9b", 0.0802, 0.6809, 0.7892]], "relaxed_in": "r²SCAN+rVV10", "starting_structure": "a calculated one from the Alexandria database"}, "ground_state": {"method": "r²SCAN+rVV10", "program": "dft", "energy_above_hull_meV_per_atom": 107, "band_gap_eV": 3.42, "band_gap_with_spin_orbit_eV": 3.35, "magnetic_order": "none"}, "notes_on_the_results": {"notes": ["The remaining notes are on the crystal's structure and ground state.", "The crystal's relaxation moved far from the starting structure."], "on_the_method": {"known_error": "In our tests on ten ionic halides to which it gave 4 to 6 eV, HSE06 was 1.1 to 2.6 eV narrower than the measured band gap."}}, "run_times": {"this_property": ["HSE06 single point with band energies, 2 runs (10 atoms): 11 s (16 k-points, bands at 1 k-point) and 30 s (3×3×3 k-mesh, bands at 4 k-points) on 16 vCPUs (Intel Xeon).", "HSE06+SOC single point with band energies (10 atoms, 16 k-points, bands at 1 k-point): 61 s on 16 vCPUs (Intel Xeon).", "Together these used 27 vCPU-minutes."]}}